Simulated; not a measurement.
{"formula": "SiC", "crystal": "4H-SiC", "space_group": "P6_3mc", "property": "how much a point defect lowers the lattice thermal conductivity", "of": {"defect": "Re on C's site", "site": "2a (0, 0, 0.1874)", "charge": 3, "unpaired_electrons": 0, "guest's_distance_from_that_site_in_r²SCAN_Å": 0.96, "masses_amu": {"Re": 186.2, "C": 12.0}, "1e20_per_cm3_as_percent_of_the_atoms": 0.1}, "series": ["Defects on C's site in 4H-SiC, at a charge of +3, as scatterers of heat", "Re on C's site in 4H-SiC, at each charge, as a scatterer of heat", "Re on C's site in different crystals, at a charge of +3, as a scatterer of heat"], "method": {"programs": "VASP 6.6.1 for the forces, phono3py 4.13 for three-phonon scattering and the Boltzmann equation, FourPhonon 1.3 for four-phonon scattering, and our own scripts for the sum over the three lowest branches, isotope scattering (by Tamura's formula), relaxations, force constants and T-matrix", "steps": ["The defect's spin and starting structure were taken from a separate search of ours in VASP, among several structures. By that search's energies in r²SCAN, set against HSE06's band edges, this is its stable charge for Fermi levels from 0 to 0.67 eV above the valence-band top, in a gap of 3.14 eV.", "It was relaxed in r²SCAN in supercells of 72 and 256 sites, and from r²SCAN's structure in HSE06 and in PBEsol in 72, each at that method's own lattice constants, in a uniform background charge. Since one k-point can distort a defect in the small supercell, r²SCAN relaxed it there with 3 symmetric ones, and the force that one alone then leaves was taken out of the other two methods' relaxations. Its distances and stretching constants are given for the large supercell in r²SCAN, and for the small one in the other two.", "In each of those, force constants were calculated for the guest and its first neighbours, and for any far-moved or spin-bearing atoms and their neighbours, by moves of ±0.02 Å, with symmetry used for equivalent atoms. In r²SCAN's small supercell that was done for the nearest 21 atoms, out to about the second neighbours, and every method takes the outer ones' part from there. HSE06 and PBEsol take the change from the small supercell to the large one from r²SCAN. Further out, to about 8 Å, the change in the force constants comes from the defect's strain and the pure crystal's third-order constants.", "Each phonon's rate of scattering is the T-matrix's, which holds to all orders for one defect in an endless crystal (after Mingo and others, 2010). It's averaged over the defect's orientations, multiplied by the concentration, and added to the phonon's other rates. A rate that is given for a frequency is a weighted mean over the phonons within about 12% of it, each scaled to it as the fourth power (or within about 20% and as the square, for the pure crystal's). So near a sharp resonance it can be far from the rate at that very frequency. Mass and bonds interfere, so their separate parts don't add up to the whole. A resonance here is a frequency at which one scattering channel's phase shift rises through an odd multiple of π/2, where that channel scatters as strongly as it can. It may be sharp or very broad, and is counted only if the shift goes on by at least 0.1π before it falls back. The shifts are found with the crystal's spectrum smoothed over about 0.2% of its highest frequency, so a resonance that needs a sharper feature of that spectrum, such as a flat band's edge, isn't counted. In 200 tests on coarser grids of frequencies and wavevectors, 96% gave the same result within 3%. In the others the lowest resonance moved by up to 60%, or was found on only one grid.", "The pure crystal was relaxed in each method, at 0 K and with no thermal expansion. HSE06's was relaxed in r²SCAN with the hybrid's change in the forces and stress added, as found in a supercell of 72 atoms.", "Its harmonic force constants come from moving each atom by ±0.02 Å, in r²SCAN in a supercell of 256 atoms. HSE06's and PBEsol's are those, plus the method's own difference from r²SCAN in 72 atoms. Each supercell has one k-point, away from Γ, and a cutoff of 420 eV. The dipoles' long-range part has VASP's Born charges in PBEsol, and the electronic permittivity in r²SCAN from our DFT code. It's multiplied by 1.02 in HSE06 and 0.92 in PBEsol, as fitted to their distant force constants.", "Its third- and fourth-order constants were fitted to the forces in small, randomly shaken supercells, in r²SCAN and in PBEsol. HSE06 has no fit of its own. It takes r²SCAN's, with the third order multiplied by 1.03, the ratio of the two methods' cubic forces in one shaken supercell.", "The conductivity is the lattice's alone, with three-phonon, four-phonon and natural isotope scattering, and is a mean over directions unless one is named. Relaxation times were summed over a mesh of 3,703 wavevectors, except in the three lowest branches, which our own script summed over 6,000 distinct ones that crowd towards Γ. There the three- and four-phonon rates are interpolated, with the three-phonon ones near Γ calculated on meshes two and four times as fine. For longer waves than were calculated, both are taken to fall as the square of the frequency. What the full solution of the Boltzmann equation adds to the relaxation times' result was taken from a mesh of 1,125 wavevectors, and the tunnelling between branches was added."], "known_error": "This method missed our pass mark against measurements at 300 K. For 11 impurities that give few free carriers, r²SCAN's added thermal resistivity is typically off by a factor of 1.6, either way, where the mark was 1.5. The worst three are off by 2.5 to 3, and the conductivity itself typically by 22%. Of 21 pairs of their samples that differ clearly, 15 are in the right order. A twelfth impurity gave no result. It's much worse for dopants that give free carriers. For five in Si, 3C-SiC and GaN, the measured added resistivity is typically four times r²SCAN's, and can be far more, probably because the carriers' own scattering is left out. So these values aren't those of a crystal with that many free carriers. The change in the force constants is cut off beyond the nearest atoms, in every method alike. Against r²SCAN's own forces for a frozen sound wave, on ten dopants, that put the bonds' part of the scattering off by about 10% in the middle of the acoustic band, and by a typical factor of 1.5 (2.7 at worst) at the lowest frequencies tested, either way. Against published calculations of 12 defects, r²SCAN's added resistivity is within 40% for nine. For three shallow dopants it's about two to four times smaller than theirs, which we haven't explained."}, "results": {"r²SCAN": {"mean_conductivity_at_300_K_without_free_carriers_W_per_m_K": {"pure": 412, "1e17 per cm³": 405, "1e18 per cm³": 362, "1e19 per cm³": 239, "1e20 per cm³": 88.1, "1e21 per cm³": 23.6}, "defects_per_cm3_that_lower_it_by": {"a tenth": 7.7e+17, "half": 1.6e+19}, "with_1e20_defects_per_cm3": {"fall_at_300_K_percent": 79, "added_thermal_resistivity_at_300_K_m_K_per_kW": 8.9, "conductivity_at_300_K_with_part_of_the_scattering_W_per_m_K": {"the change of mass alone": 123, "the change of the bonds alone": 199}, "other_conductivities_W_per_m_K": {"across c, at 300 K": {"pure": 438, "with_defects": 90.4}, "along c, at 300 K": {"pure": 360, "with_defects": 83.5}, "at 200 K": {"pure": 898, "with_defects": 123}, "at 400 K": {"pure": 260, "with_defects": 73.1}, "at 600 K": {"pure": 150, "with_defects": 57.0}, "with boundaries that limit free paths to 20 nm, at 300 K": {"pure": 32.1, "with_defects": 20.2}, "with boundaries that limit free paths to 100 nm, at 300 K": {"pure": 93.8, "with_defects": 35.1}, "with boundaries that limit free paths to 1000 nm, at 300 K": {"pure": 233, "with_defects": 48.7}}, "below_which_half_of_the_heat_is_carried_by_relaxation_times_at_300_K": {"frequency_THz": {"pure": 5.1}, "free_path_nm": {"pure": 700}}, "mean_scattering_rates_of_phonons_at_300_K_per_ns": {"2 THz": {"by_their_mass_alone": 4.5}, "3 THz": {"by_their_mass_alone": 56, "in_the_pure_crystal": 6.6}, "4 THz": {"by_their_mass_alone": 740, "in_the_pure_crystal": 6.6}, "6 THz": {"in_the_pure_crystal": 22}, "8 THz": {"by_their_mass_alone": 63, "in_the_pure_crystal": 30}, "12 THz": {"by_their_mass_alone": 80, "in_the_pure_crystal": 100}}}, "lowest_resonance": {"frequency_THz": 3.1}, "the_guest's_neighbours": [{"to": "1 C", "distance_Å": 2.26, "stretching_constant_eV_per_Å2": 7.9}, {"to": "2 Si", "distance_Å": 2.29, "stretching_constant_eV_per_Å2": 14.6}, {"to": "1 Si", "distance_Å": 2.33, "stretching_constant_eV_per_Å2": 12.9}, {"to": "2 C", "distance_Å": 2.48, "stretching_constant_eV_per_Å2": 2.2}, {"to": "1 Si", "distance_Å": 2.69, "stretching_constant_eV_per_Å2": 2.2}], "C's_neighbours_in_the_pure_crystal": [{"to": "4 Si", "distance_Å": 1.89, "stretching_constant_eV_per_Å2": 10.1}], "principal_stiffnesses_against_moving_that_atom_alone_eV_per_Å2": {"Re": [18.2, 29.3, 32.7], "C in the pure crystal": [25.3, 25.3, 25.5]}}, "HSE06": {"mean_conductivity_at_300_K_without_free_carriers_W_per_m_K": {"pure": 454, "1e17 per cm³": 445, "1e18 per cm³": 392, "1e19 per cm³": 252, "1e20 per cm³": 91.6, "1e21 per cm³": 24.6}, "defects_per_cm3_that_lower_it_by": {"a tenth": 6.5e+17, "half": 1.4e+19}, "with_1e20_defects_per_cm3": {"fall_at_300_K_percent": 80, "added_thermal_resistivity_at_300_K_m_K_per_kW": 8.7, "conductivity_at_300_K_with_part_of_the_scattering_W_per_m_K": {"the change of mass alone": 128, "the change of the bonds alone": 218}, "other_conductivities_W_per_m_K": {"across c, at 300 K": {"pure": 482, "with_defects": 93.8}, "along c, at 300 K": {"pure": 396, "with_defects": 87.2}, "at 200 K": {"pure": 973, "with_defects": 127}, "at 400 K": {"pure": 287, "with_defects": 76.2}, "at 600 K": {"pure": 165, "with_defects": 59.6}, "with boundaries that limit free paths to 20 nm, at 300 K": {"pure": 33.0, "with_defects": 20.5}, "with boundaries that limit free paths to 100 nm, at 300 K": {"pure": 98.2, "with_defects": 35.5}, "with boundaries that limit free paths to 1000 nm, at 300 K": {"pure": 251, "with_defects": 49.4}}, "below_which_half_of_the_heat_is_carried_by_relaxation_times_at_300_K": {"frequency_THz": {"pure": 5.1}, "free_path_nm": {"pure": 820}}, "mean_scattering_rates_of_phonons_at_300_K_per_ns": {"2 THz": {"by_their_mass_alone": 4.5, "in_the_pure_crystal": 1.8}, "3 THz": {"by_their_mass_alone": 56, "in_the_pure_crystal": 6.0}, "4 THz": {"by_their_mass_alone": 730}, "6 THz": {"in_the_pure_crystal": 20}, "8 THz": {"by_their_mass_alone": 64, "in_the_pure_crystal": 30}, "12 THz": {"by_their_mass_alone": 80, "in_the_pure_crystal": 91}}}, "lowest_resonance": {"frequency_THz": 3.3}, "the_guest's_neighbours": [{"to": "1 C", "distance_Å": 2.23, "stretching_constant_eV_per_Å2": 8.7}, {"to": "2 Si", "distance_Å": 2.28, "stretching_constant_eV_per_Å2": 14.9}, {"to": "1 Si", "distance_Å": 2.32, "stretching_constant_eV_per_Å2": 13.0}, {"to": "2 C", "distance_Å": 2.48, "stretching_constant_eV_per_Å2": 2.2}, {"to": "1 Si", "distance_Å": 2.7, "stretching_constant_eV_per_Å2": 2.2}], "C's_neighbours_in_the_pure_crystal": [{"to": "4 Si", "distance_Å": 1.88, "stretching_constant_eV_per_Å2": 10.6}], "principal_stiffnesses_against_moving_that_atom_alone_eV_per_Å2": {"Re": [19.0, 29.2, 33.8], "C in the pure crystal": [26.1, 26.1, 26.2]}}, "PBEsol": {"mean_conductivity_at_300_K_without_free_carriers_W_per_m_K": {"pure": 415, "1e17 per cm³": 406, "1e18 per cm³": 357, "1e19 per cm³": 228, "1e20 per cm³": 83.2, "1e21 per cm³": 22.6}, "defects_per_cm3_that_lower_it_by": {"a tenth": 6.4e+17, "half": 1.3e+19}, "with_1e20_defects_per_cm3": {"fall_at_300_K_percent": 80, "added_thermal_resistivity_at_300_K_m_K_per_kW": 9.6, "conductivity_at_300_K_with_part_of_the_scattering_W_per_m_K": {"the change of mass alone": 119, "the change of the bonds alone": 184}, "other_conductivities_W_per_m_K": {"across c, at 300 K": {"pure": 440, "with_defects": 85.2}, "along c, at 300 K": {"pure": 363, "with_defects": 79.3}, "at 200 K": {"pure": 888, "with_defects": 115}, "at 400 K": {"pure": 262, "with_defects": 69.1}, "at 600 K": {"pure": 151, "with_defects": 53.9}, "with boundaries that limit free paths to 20 nm, at 300 K": {"pure": 31.6, "with_defects": 19.5}, "with boundaries that limit free paths to 100 nm, at 300 K": {"pure": 92.0, "with_defects": 33.3}, "with boundaries that limit free paths to 1000 nm, at 300 K": {"pure": 230, "with_defects": 45.7}}, "below_which_half_of_the_heat_is_carried_by_relaxation_times_at_300_K": {"frequency_THz": {"pure": 4.9}, "free_path_nm": {"pure": 850}}, "mean_scattering_rates_of_phonons_at_300_K_per_ns": {"2 THz": {"by_their_mass_alone": 5.4, "in_the_pure_crystal": 2.2}, "3 THz": {"by_their_mass_alone": 79, "in_the_pure_crystal": 6.0}, "4 THz": {"by_their_mass_alone": 790, "in_the_pure_crystal": 5.8}, "6 THz": {"in_the_pure_crystal": 23}, "8 THz": {"by_their_mass_alone": 60, "in_the_pure_crystal": 35}, "12 THz": {"by_their_mass_alone": 87, "in_the_pure_crystal": 100}}}, "lowest_resonance": {"frequency_THz": 2.9}, "the_guest's_neighbours": [{"to": "1 C", "distance_Å": 2.23, "stretching_constant_eV_per_Å2": 8.2}, {"to": "2 Si", "distance_Å": 2.29, "stretching_constant_eV_per_Å2": 14.4}, {"to": "1 Si", "distance_Å": 2.32, "stretching_constant_eV_per_Å2": 13.4}, {"to": "2 C", "distance_Å": 2.48, "stretching_constant_eV_per_Å2": 1.9}, {"to": "1 Si", "distance_Å": 2.7, "stretching_constant_eV_per_Å2": 2.1}], "C's_neighbours_in_the_pure_crystal": [{"to": "4 Si", "distance_Å": 1.89, "stretching_constant_eV_per_Å2": 10.2}], "principal_stiffnesses_against_moving_that_atom_alone_eV_per_Å2": {"Re": [17.4, 27.8, 32.3], "C in the pure crystal": [24.3, 24.3, 24.3]}}}, "structure": {"host": {"cell_in_Å": {"r²SCAN": {"a": 3.076, "c": 10.071}, "HSE06": {"a": 3.069, "c": 10.048}, "PBEsol": {"a": 3.079, "c": 10.08}}, "sites_in_r²SCAN": [["Si", "2a", 0.0, 0.0, 0.0], ["Si", "2b", 0.3333, 0.6667, 0.25], ["C", "2a", 0.0, 0.0, 0.1874], ["C", "2b", 0.3333, 0.6667, 0.4381]], "starting_structure": "a calculated one from the Alexandria database"}, "the_guest's_place_in_r²SCAN_as_fractions_of_the_cell": [0.874, 0.129, 0.12], "nearby_atoms_in_r²SCAN_in_Å_from_the_guest_with_x_along_a_and_y_in_the_plane_of_a_and_b": [["Re", 0.0, 0.0, 0.0], ["C", -1.03, 0.58, -1.92], ["Si", 0.72, 1.59, 1.47], ["Si", -1.02, -1.43, 1.47], ["Si", 0.6, -0.36, -2.22], ["C", -0.91, 2.22, 0.62], ["C", -2.38, -0.32, 0.62], ["Si", 2.06, -1.19, 1.27], ["Si", -0.96, 2.38, -1.28], ["C", 2.13, 0.58, -1.83], ["Si", -2.54, -0.36, -1.27], ["C", 0.56, -2.15, -1.84], ["Si", -2.48, 1.43, 1.33], ["C", 2.19, 2.38, 0.69], ["C", -0.97, -3.09, 0.69]]}, "notes": {"on all the methods": ["These values are for this defect alone, spread at random, with no clusters or precipitates. The higher concentrations may be far more than the crystal can dissolve.", "A charged defect comes with free carriers or with other defects that balance its charge, and their own scattering is left out, as is any heat that carriers conduct. For a shallow dopant, the free carriers can scatter more than the dopant does.", "The charge's pull on the ions is included only within the supercell. In 16 tests in r²SCAN, carrying it on to 11 Å by Coulomb's law typically raised the added resistivity by about 10% (from −4 to +21%), so it's probably a little low here, unless other charges screen that pull. The rates at the lowest frequencies typically rose by half, and at most nearly threefold, while some others fell. In 56 more tests it moved the lowest resonance by over 10% in about a tenth, and at most by a factor of two.", "In r²SCAN the guest has moved 1.0 Å off the site of the C that it replaces, so it isn't a plain substitution.", "Spin–orbit coupling is left out.", "In r²SCAN, the added resistivity at 1e20 per cm³ changes by 5.5% without the finest mesh of wavevectors, by relaxation times, and by 1.6% if the second neighbours' own force constants come from the strain alone.", "In the small supercell, one k-point leaves a force of up to 0.18 eV/Å in r²SCAN on the structure that was relaxed with several. So the defect feels its periodic images strongly there, and the other methods' differences from r²SCAN are less sure.", "The pure crystal's own force constants and scattering rates were calculated once beforehand, in 392 core-hours, which the runs below leave out.", "VASP prints its BRMIX warning once in a charged cell's first, rough run, since that starts from neutral atoms' density. That one is harmless."]}, "run_times": ["r²SCAN relaxation in VASP, 4 runs (72 to 256 atoms): 494 to 5,960 s each on 32 vCPUs (AMD EPYC, Intel Xeon).", "r²SCAN relaxation in VASP (72 atoms): 48 s on 16 vCPUs (AMD EPYC).", "r²SCAN force constants in VASP, 2 runs (72 atoms): 1,459 to 9,710 s each on 16 vCPUs (AMD EPYC).", "the change in the force constants, and the supercell's stability, 8 runs: 2 s each on 4 vCPUs (AMD EPYC, Intel Xeon).", "r²SCAN force constants in VASP, 7 runs (256 atoms): 6,291 to 11,033 s each on 32 vCPUs (AMD EPYC, Intel Xeon).", "the T-matrix, and the Boltzmann equation in phono3py, 3 runs: 354 to 370 s each on 16 vCPUs (AMD EPYC).", "the scattering's phase shifts, for any resonances, 3 runs: 82 to 110 s each on 16 vCPUs (AMD EPYC).", "HSE06 relaxation in VASP, 2 runs (72 atoms): 1,050 to 1,857 s each on 16 vCPUs (Intel Xeon).", "HSE06 force constants in VASP, 2 runs (72 atoms): 3,917 to 10,528 s each on 16 vCPUs (Intel Xeon).", "PBEsol relaxation in VASP (72 atoms): 359 s on 16 vCPUs (AMD EPYC).", "PBEsol force constants in VASP (72 atoms): 2,565 s on 16 vCPUs (AMD EPYC)."]}